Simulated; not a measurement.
{"formula": "CrTi3V2(PO4)6", "space_group": "R3", "property": "orbital make-up of the electronic states", "method": {"name": "r²SCAN+U (U = 1 eV on Cr, 1.4 eV on Ti and 1 eV on V), with Löwdin's projections of the states", "program": "our DFT code", "known_error": "In our tests on eleven compounds of Cr to Ni, VASP's U, which acts on other orbitals than our DFT code's, gave the d states 1 to 9 points more of the valence edge, in one made the lowest empty state another band's, and moved the d states' centre up by up to 0.4 eV and the anion's p down by up to 0.6 in the five where those were compared, while another choice of orbitals often changes a share by 10 to 60% of itself."}, "notes": ["Our DFT code projects the states on free atoms' orbitals, made orthogonal by Löwdin's method, and our own script averages over energy, so counts and shares are approximate.", "A shell's centre is the mean energy of the middle 80% of its filled states, over all its element's atoms, and its marks are the means around their 10% and 90% points. Its count includes its share of the bonds, so a formally empty shell has one too.", "What a shell has below the lowest energy that is counted, as in the 2s bands of N, O and F, is left out, so its count can be short.", "Energies are from the valence-band top, and states are counted down to −12 eV. A shell may have gaps between its marks, so its centre is a mean and needn't be a level. Weight in a distant band can pull a mark far out, and the centre too.", "The U lowers the filled states of the shell that it acts on and raises the empty ones, so these figures depend on its size.", "The shares of the highest filled and the lowest empty state are means over any states that are degenerate with them. Those within 0.3 eV can differ, since a flatter band nearby can outweigh that state.", "The rest of the states lies in shells that aren't named, such as most elements' outer s, or in no orbital, as between the atoms. Most metals' empty p shells aren't projected on, so their neighbours' counts and shares take in part of that weight.", "The remaining notes are on the crystal's structure and ground state.", "In our tests on oxides, the gap in r²SCAN with a U missed measured ones by 0.5 eV on average, and was about as often too wide as too narrow.", "r²SCAN+U can choose the wrong magnetic order, or give one to a crystal that really has none."], "caution": "The crystal's structure or ground state is in some doubt; see the notes after the results.", "values": {"filled_shells": {"Cr 3d": {"electrons_per_atom": 4.0, "centre_eV": -4.04, "lower_mark_eV": -8.0, "upper_mark_eV": -2.0}, "Ti 3d": {"electrons_per_atom": 2.0, "centre_eV": -5.62, "lower_mark_eV": -9.5, "upper_mark_eV": -0.4}, "V 3d": {"electrons_per_atom": 3.4, "centre_eV": -1.08, "lower_mark_eV": -5.9, "upper_mark_eV": -0.2}, "P 3p": {"electrons_per_atom": 1.0, "centre_eV": -7.78, "lower_mark_eV": -8.9, "upper_mark_eV": -4.9}, "O 2p": {"electrons_per_atom": 5.0, "centre_eV": -5.53, "lower_mark_eV": -9.1, "upper_mark_eV": -3.1}}, "shares_within_0.3_eV_of_the_valence_band_top_percent": {"V 3d": 60, "Ti 3d": 29, "O 2p": 8, "P 3p": 1, "the rest": 2}, "shares_within_0.3_eV_of_the_conduction_band_bottom_percent": {"Ti 3d": 81, "O 2p": 12, "P 3p": 2, "V 3d": 1, "Cr 3d": 1, "the rest": 4}, "shares_of_the_highest_filled_state_percent": {"Ti 3d": 83, "O 2p": 10, "V 3d": 2, "P 3p": 1, "the rest": 4}, "shares_of_the_lowest_empty_state_percent": {"Ti 3d": 81, "O 2p": 11, "V 3d": 1, "P 3p": 1, "Cr 3d": 1, "the rest": 4}, "other_spins_edge_below_the_valence_band_top_eV": 0.25, "other_spins_edge_above_the_conduction_band_bottom_eV": 0.09, "top_and_bottom_have_opposite_spins": false}, "structure": {"cell": {"a": 8.58, "c": 20.632}, "sites": [["Cr", "3a", 0, 0, -0.002], ["Ti", "3a", 0, 0, 0.2132], ["Ti", "3a", 0, 0, 0.5042], ["Ti", "3a", 0, 0, 0.7174], ["V", "3a", 0, 0, 0.3586], ["V", "3a", 0, 0, 0.8573], ["P", "9b", 0.0049, 0.2928, 0.1065], ["P", "9b", 0.0008, 0.7044, 0.6099], ["O", "9b", 0.0014, 0.7989, 0.6714], ["O", "9b", 0.0175, 0.1952, 0.1672], ["O", "9b", 0.0123, 0.833, 0.2802], ["O", "9b", 0.0248, 0.1938, 0.7833], ["O", "9b", 0.1349, 0.4752, 0.7121], ["O", "9b", 0.1484, 0.675, 0.2167], ["O", "9b", 0.1699, 0.4862, 0.1032], ["O", "9b", 0.1695, 0.6876, 0.6001]], "relaxed_in": "r²SCAN+U (U = 1 eV on Cr, 1.4 eV on Ti and 1 eV on V)", "starting_structure": "a calculated one from the Materials Project"}, "ground_state": {"method": "r²SCAN+U", "program": "our DFT code", "energy_above_hull_meV_per_atom": 8, "magnetic_order": "ferrimagnetic", "kind_of_order_is_decided_in_this_method": false}, "notes_on_the_results": {"notes": ["The remaining notes are on the crystal's structure and ground state.", "The magnetic order is undecided, since the lowest states are too close to rank with confidence.", "The electrons with a U may settle in several states, and this is the lowest that a search found in this cell."]}, "run_times": {"this_property": ["Our DFT code, r²SCAN+U single point with density of states (36 atoms, 5×5×5 k-mesh, 8×8×8 k-mesh for the density of states, spin-polarised): 3.3 min on 16 vCPUs (AMD EPYC)."]}}